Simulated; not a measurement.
{"formula": "BiSCl", "space_group": "Pnma", "property": "an insulator's quasiparticle gap, with spin–orbit coupling", "method": {"name": "G₀W₀ with spin–orbit coupling, starting from the crystal as relaxed in r²SCAN+rVV10", "program": "dft", "run_in": "G₀W₀ with spin–orbit coupling", "as_run": ["G₀W₀ from r²SCAN, by the DFT code, on the structure that r²SCAN+rVV10 relaxed in the DFT code, with the screening's full dependence on frequency and without phonons. Each band edge is then moved as spin–orbit coupling moves it in r²SCAN."], "by_quantity": ["band gap, least direct gap: G₀W₀ from r²SCAN, plus r²SCAN's shift by spin–orbit coupling"], "in_general": "One step of many-body perturbation theory corrects the band edges, usually r²SCAN's. With elements beyond Ni, each then moves as spin–orbit coupling moves it in r²SCAN. Excitons and phonons are left out. On 23 heavy-atom crystals it missed measured gaps by 0.2 eV on average and 0.9 at worst, mostly too wide. Beyond those, CsF's was 0.8 too narrow. Copper's filled d levels make gaps about 1 eV too narrow, probably partly because our basis is incomplete. The DFT code calculates the quasiparticle levels, and r²SCAN's with and without the coupling. Our own scripts extrapolate the first in plane waves and k-points, interpolate them onto the crystal's denser bands, and add the coupling's effect.", "caveats": ["No parameter was fitted to measurement, but r²SCAN is G₀W₀'s usual start here because it came nearest to measured gaps in tests, which may have included this crystal."]}, "notes": ["G₀W₀ from r²SCAN, by the DFT code, on the structure that r²SCAN+rVV10 relaxed in the DFT code, with the screening's full dependence on frequency and without phonons. Each band edge is then moved as spin–orbit coupling moves it in r²SCAN."], "structure": {"cell": {"a": 7.815, "b": 3.99, "c": 9.898}, "sites": [["Bi", "4c", 0.1394, 0.25, 0.1342], ["S", "4c", 0.3225, 0.25, 0.451], ["Cl", "4c", 0.0175, 0.25, 0.6909]], "relaxed_in": "r²SCAN+rVV10", "starting_structure": "a measured one from the Crystallography Open Database"}, "values": {"band_gap_by_G₀W₀_plus_r²SCAN's_shift_by_spin–orbit_coupling_in_eV": 2.18, "least_direct_gap_by_G₀W₀_plus_r²SCAN's_shift_by_spin–orbit_coupling_in_eV": 2.26, "excess_of_the_least_direct_gap_over_the_band_gap_by_G₀W₀_plus_r²SCAN's_shift_by_spin–orbit_coupling_in_eV": 0.08}, "notes_on_the_results": {"notes": ["Band gap in G₀W₀, with spin–orbit coupling: 2.18 eV, indirect, from a point near k = (0, 0.17, 0) to Γ. At their nearest, the two edges' k-points lie 0.26 Å⁻¹ apart. The least direct gap is 2.26 eV, at Γ. Here k is in the reciprocal axes of the conventional cell. Without the coupling the band gap is 2.83 eV. The steps and the error that follow are of that gap.", "In r²SCAN without rVV10, G₀W₀'s two edge states lie 2.16 eV apart. With bare exact exchange in place of r²SCAN's exchange and correlation they would lie 7.6 eV apart, so screening takes back 4.8 eV. The quasiparticles' weights Z are 0.76 at the top and 0.80 at the bottom.", "Convergence: 20 k-points, with the screening and the empty bands cut off at 100 eV, give an unconverged 2.71 eV. Extrapolating the mesh, from 8 and 20 points, changes that by −0.02 eV. Extrapolating the basis, by runs with harder PAW files and cutoffs of up to 260 eV on a coarser mesh, and by a remainder that is fitted to higher cutoffs in small cells, changes it by +0.13 eV. The numerical error is about ±0.06 eV, mostly from the basis."], "on_the_method": {"caveats": ["The numerical error is about ±0.06 eV, mostly from the basis."], "uncertainty_of_the_calculation": {"band gap": "0.06 eV"}}}, "run_times": {"this_calculation": ["G₀W₀@r²SCAN quasiparticle energies with their ground state, 4 runs (12 atoms): from 11 s (2 k-points, 757 bands, 100 eV screening cutoff) to 33 s (2 k-points, 1,557 bands, 165 eV screening cutoff) on 4 vCPUs (AMD EPYC), summing to 92 s.", "G₀W₀@r²SCAN quasiparticle energies with their ground state, 2 runs (12 atoms): 37 s (20 k-points, 757 bands, 100 eV screening cutoff) and 67 s (2 k-points, 3,010 bands, 260 eV screening cutoff) on 16 vCPUs (Intel Xeon).", "r²SCAN+rVV10 single point with band energies, 2 runs (12 atoms, 36 k-points): 6 s (bands at 8 k-points) and 6 s (bands at 2 k-points) on 4 vCPUs (AMD EPYC).", "r²SCAN single point, 2 runs (12 atoms): 6 s (36 k-points) and 9 s (126 k-points) on 4 vCPUs (AMD EPYC).", "r²SCAN single point with band energies (12 atoms, 36 k-points, bands at 68 k-points): 13 s on 16 vCPUs (Intel Xeon).", "r²SCAN single point with band energies, 2 runs (12 atoms, 36 k-points): 5 s (bands at 2 k-points) and 7 s (bands at 21 k-points) on 4 vCPUs (AMD EPYC).", "r²SCAN+SOC single point with band energies (12 atoms, 36 k-points, with a search for the band edges over many further k-points): 10 s on 16 vCPUs (AMD EPYC).", "Together these used 43 vCPU-minutes."]}}